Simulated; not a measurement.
{"formula": "SrTeS3", "space_group": "Pnma", "property": "relaxed structure and formation energy", "method": {"name": "r²SCAN+rVV10", "program": "dft"}, "notes": ["A learned potential took the relaxation's first steps, and DFT finished it. No distortion of lower symmetry was looked for, except any that an order of spins or orbitals brings, so the crystal may be unstable against one.", "The values with spin–orbit coupling rest on a further run, with no atom moved. All the others leave it out.", "The hull is built from a list of measured and predicted phases of these elements, in the same method. Most of those were relaxed by a learned potential and then loosely by DFT, which in a few left the potential's cell as it was.", "A label such as S1 counts that element's sites, in the structure's order.", "The formation energy is relative to fcc Sr (ferromagnetic in r²SCAN+rVV10, unlike the real metal; the moments lower that metal by about 8 meV per Sr atom), trigonal Te and orthorhombic S₈.", "The gap in r²SCAN+rVV10 is typically 20 to 30% too narrow, by our tests."], "structure": {"cell": {"a": 7.373, "b": 6.905, "c": 10.352}, "sites": [["Sr", "4c", 0.2346, 0.25, 0.0916], ["Te", "4c", 0.4615, 0.25, 0.7584], ["S", "4c", 0.1077, 0.25, 0.5396], ["S", "8d", 0.1153, 0.5147, 0.8414]], "relaxed_in": "r²SCAN+rVV10", "before_relaxation": {"source": "a calculated one from the Open Quantum Materials Database", "space_group": "Pnma", "cell": {"a": 7.333, "b": 6.942, "c": 10.587}, "sites": [["Sr", "4c", 0.2349, 0.25, 0.0901], ["Te", "4c", 0.4569, 0.25, 0.7559], ["S", "4c", 0.1065, 0.25, 0.5453], ["S", "8d", 0.1171, 0.5146, 0.8417]]}}, "values": {"formation_energy_eV_per_atom": -0.993, "energy_above_hull_meV_per_atom": 41, "cohesive_energy_eV_per_atom": 3.73, "band_gap_eV": 1.91, "gap_is_direct": false, "least_direct_gap_eV": 2.25, "density_g_per_cm3": 3.92, "volume_Å3_per_atom": 26.35, "magnetic_order": "none", "formation_energy_with_spin_orbit_eV_per_atom": -0.987, "band_gap_with_spin_orbit_eV": 1.88, "least_direct_gap_with_spin_orbit_eV": 2.18, "dimensions_of_bonding": 3, "is_polar": false, "nearest_neighbours_Å": {"Te–S": 2.35, "Sr–S": 3.07}, "neighbours": {"Sr": "9 S at 3.07 to 3.68 Å", "Te": "3 S (1 at 2.35 and 2 at 2.39 Å) [TeS₃ trigonal pyramid]", "S1": "1 Te at 2.35 Å and 3 Sr (1 at 3.07 and 2 at 3.68 Å)", "S2": "1 Te at 2.39 Å and 3 Sr (1 at 3.13, 1 at 3.25 and 1 at 3.29 Å)"}, "shortest_distances_of_other_pairs_Å": {"Sr–Te": 3.83}, "lowest_mixture_of_other_formulas": [{"formula": "SrS", "space_group": "Fm-3m", "share_of_atoms": 0.4, "formation_energy_eV_per_atom": -2.489, "structure_is_from": "the Materials Project"}, {"formula": "S", "share_of_atoms": 0.4}, {"formula": "Te", "share_of_atoms": 0.2}], "energy_above_that_mixture_meV_per_atom": 2}, "notes_on_the_results": {"notes": ["Through its 9 S, Sr shares edges with 6 Sr and 3 Te, and corners with 6 Sr and 3 Te. Through its 3 S, Te shares edges with 3 Sr, and corners with 3 Sr.", "The crystal lies 41 meV per atom above another structure of this formula, one built by analogy with a form of SrSnS₃, in space group P2_12_12_1. That structure has a formation energy of −1.035 eV per atom and 25.0 Å³ per atom, and is listed with 20 atoms in its primitive cell. On its own mesh of k-points, that structure's gap is 1.6 eV in r²SCAN+rVV10.", "The relaxed crystal is itself among the listed phases, one built by analogy with a form of BaTeS₃.", "No moments survive from a start with parallel spins.", "The band gap is indirect, from a point near k = (0, 0.42, 0) to a point near k = (0.13, 0, 0.5). The least direct gap lies at Γ. Here k is in the reciprocal axes of the conventional cell."], "on_the_method": {"known_error": "On compounds with a large volume per atom in our tests, it missed measured formation enthalpies by 0.06 eV per atom and volumes by 1.7% on average. Its competing phases and elements may have used any of our builds. Put on one zero, their energies agreed within 0.13 meV per atom in nine of ten, but about one magnetic run in fifty ended in another state."}}, "run_times": {"relaxation_and_ground_state": ["The learned potential PET-MAD, first guess at the structure, which DFT may not use (20 atoms): 14 s on 4 vCPUs (AMD EPYC).", "r²SCAN+rVV10 single point, 2 runs (20 atoms): 11 s (18 k-points) and 22 s (24 k-points, spin-polarised) on 4 vCPUs (AMD EPYC).", "r²SCAN+rVV10 single point (20 atoms, 72 k-points): 8 s on 16 vCPUs (AMD EPYC).", "r²SCAN+rVV10 relaxation (20 atoms, 24 k-points, 6 steps): 12 s on 16 vCPUs (AMD EPYC).", "r²SCAN+rVV10 single point with band energies, 3 runs (20 atoms, 24 k-points): from 9 s (bands at 17 k-points) to 14 s (bands at 44 k-points) on 16 vCPUs (AMD EPYC), summing to 36 s.", "r²SCAN+rVV10+SOC single point with band energies (20 atoms, 18 k-points, bands at 15 k-points): 20 s on 16 vCPUs (AMD EPYC).", "Together these used 23 vCPU-minutes."]}}